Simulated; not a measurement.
{"formula": "C3H6N10O2", "space_group": "Pc", "property": "effective masses", "method": {"name": "r²SCAN+rVV10 without spin–orbit coupling or phonons, as the bare bands' conductivity masses, averaged over each edge's carriers at 300 K", "program": "The DFT code and BoltzTraP2 26.3.1"}, "notes": ["A carrier's mass is the harmonic mean over directions.", "The distance to the next band is the least at one k-point, among the states within 0.1 eV of the edge.", "A density-of-states mass gives the effective density of states at 300 K, and can lie under the conductivity mass where a band isn't parabolic.", "Values are capped at 50 mₑ. A heavier mass is only rough, and the interpolation's noise can make it far too light.", "Coordinates of k are in the reciprocal axes of the conventional cell.", "The remaining notes are on the crystal's structure and ground state.", "In a crystal of molecules, the gap in r²SCAN+rVV10 was typically 35 to 45% narrower than by G₀W₀ in our tests."], "values": {"electron_mass_mₑ": 21, "electron_masses_by_direction_mₑ": {"at 6° from the normal to the bc plane": 13, "at 6° from c": 19, "along b": "over 50"}, "electron_density_of_states_mass_mₑ": 11, "effective_density_of_conduction_states_at_300_K_per_cm3": 9.5e+20, "conduction_bottom_at": "zone-boundary point k = (0.5, 0.5, 0)", "distance_to_the_next_conduction_band_eV": 0.0, "hole_mass_mₑ": 11, "hole_masses_by_direction_mₑ": {"along b": 7.6, "at 34° from a": 14, "at 23° from [101]": 15}, "hole_density_of_states_mass_mₑ": 9.7, "effective_density_of_valence_states_at_300_K_per_cm3": 7.6e+20, "valence_top_at": "zone-boundary point k = (0.5, 0.5, 0)", "distance_to_the_next_valence_band_eV": 0.0}, "structure": {"cell": {"a": 3.443, "b": 9.457, "c": 12.733, "beta": 93.41}, "sites": [["C", "2a", 0, 0.172, 0], ["C", "2a", 0.0916, 0.2233, 0.9013], ["C", "2a", 0.6077, 0.2968, 0.3323], ["H", "2a", 0.4041, 0.0943, 0.3369], ["H", "2a", 0.4285, 0.2515, 0.4776], ["H", "2a", 0.6185, 0.1417, 0.2225], ["H", "2a", 0.6234, 0.4207, 0.4643], ["H", "2a", 0.8206, 0.365, 0.1973], ["H", "2a", 0.8726, 0.484, 0.3049], ["O", "2a", 0.1747, 0.0562, 0.4838], ["O", "2a", 0.9008, 0.0078, 0.126], ["N", "2a", 0.0257, 0.0347, 0.0392], ["N", "2a", 0.2376, 0.149, 0.8187], ["N", "2a", 0.3218, 0.2223, 0.7425], ["N", "2a", 0.4157, 0.275, 0.6689], ["N", "2a", 0.5097, 0.1708, 0.2913], ["N", "2a", 0.5422, 0.326, 0.4318], ["N", "2a", 0.7593, 0.3939, 0.2715], ["N", "2a", 0.8744, 0.3926, 0.995], ["N", "2a", 0.8664, 0.2816, 0.0558], ["N", "2a", 1.0077, 0.3606, 0.8998]], "relaxed_in": "r²SCAN+rVV10", "starting_structure": "a measured one from the Crystallography Open Database"}, "ground_state": {"method": "r²SCAN+rVV10", "program": "dft", "energy_above_hull_meV_per_atom": 379, "magnetic_order": "none"}, "notes_on_the_results": {"notes": ["Electrons, whose edge lies at the zone-boundary point k = (0.5, 0.5, 0): 13.1 mₑ at 6° from the normal to the bc plane, 18.6 at 6° from c and 70 along b, with a harmonic mean of 20.8. Their density-of-states mass, with all bands and valleys, is 11.3 mₑ. At the edge's own wavevector, the next band lies 0.06 eV higher. Among the states within 0.1 eV of the edge, that vertical distance falls to zero.", "The remaining notes are on the crystal's structure and ground state.", "Its volume ends 5% smaller than in the measured structure from which it began. The calculation leaves out thermal and zero-point expansion."], "on_the_method": {"known_error": "We have no test on crystals of molecules or on bands as narrow as its electrons' and holes', whose masses depend strongly on the functional, and whose real carriers often hop as small polarons."}}, "run_times": {"this_property": ["r²SCAN+rVV10 single point with band energies, 5 runs (42 atoms, 24 k-points): from 14 s (bands at 44 k-points) to 1.7 min (bands at 320 k-points) on 16 vCPUs, summing to 4.4 min.", "BoltzTraP2, band interpolation and Boltzmann transport (42 atoms, 8 bands, 244 irreducible k-points): 5 s on 4 vCPUs (AMD EPYC).", "Together these used 71 vCPU-minutes."]}}